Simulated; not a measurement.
{"material": "amorphous Si₆₉P₁₇Ca₁₄ oxide", "nominal_atomic_percent": {"Ca": 4.75, "O": 66.04, "P": 5.77, "Si": 23.43}, "how_its_cells_were_made": "The learned potential PET-MAD-S 1.6 cooled 6 melts of about 102 atoms (starting temperature 4200 to 4500 K) at 92 to 99 K/ps, with its pressure corrected to DFT's, to 45% of their starting temperature, and then to 300 K in a few ps. VASP, in r²SCAN+rVV10 without spin, then relaxed each glass's atoms and volume at 0 K. Springs kept the hot anions from pairing. So fast a quench leaves more disorder than a real glass has, and the composition may really crystallise or unmix.", "cell": "Number 3 of 6. One cell's values scatter about the glass's.", "atoms_in_the_cell": {"Ca": 4, "O": 67, "P": 6, "Si": 24}, "structure": {"method": "A learned potential's quench, last relaxed in r²SCAN+rVV10 by our DFT code.", "cubic_cell_side_angstrom": 11.303, "positions_angstrom": {"Ca": [[1.2, 3.84, 3.1], [4.29, 9.91, 9.56], [7.72, 11.16, 9.51], [2.24, 8.63, 3.88]], "O": [[11.11, 3.77, 4.87], [6.15, 6.14, 10.81], [7.85, 3.71, 0.44], [10.22, 4.22, 1.36], [5.33, 3.26, 0.36], [0.31, 7.87, 4.0], [6.71, 3.26, 5.74], [2.84, 2.96, 11.0], [9.72, 1.85, 0.22], [1.2, 4.88, 0.41], [2.49, 7.9, 1.83], [9.68, 8.25, 6.05], [7.75, 6.47, 6.05], [4.25, 2.73, 5.0], [8.74, 7.86, 10.96], [1.94, 10.92, 2.29], [3.25, 7.17, 5.72], [1.95, 4.55, 9.06], [6.74, 7.95, 1.31], [9.59, 1.48, 6.8], [8.32, 11.17, 3.06], [5.76, 11.15, 8.39], [4.36, 7.86, 0.17], [8.98, 3.73, 6.31], [3.76, 8.55, 7.98], [8.34, 5.9, 9.24], [5.4, 0.38, 6.02], [1.98, 2.36, 7.57], [2.25, 4.79, 6.41], [3.21, 5.34, 3.94], [9.59, 10.3, 7.72], [7.25, 1.43, 7.34], [8.24, 1.51, 4.77], [4.95, 6.0, 1.91], [4.87, 4.97, 5.96], [2.68, 0.62, 5.98], [6.09, 6.35, 8.16], [11.27, 3.91, 7.39], [5.68, 4.35, 3.74], [6.57, 9.41, 10.37], [0.35, 2.9, 10.14], [3.54, 3.69, 2.11], [7.7, 8.48, 7.75], [0.6, 0.31, 7.18], [6.57, 3.99, 9.46], [2.74, 0.13, 8.5], [9.32, 6.6, 3.9], [10.68, 11.01, 2.07], [8.84, 2.32, 2.58], [10.54, 6.01, 10.54], [6.97, 1.53, 10.48], [4.02, 0.19, 3.74], [3.74, 9.64, 5.47], [8.43, 10.14, 0.71], [0.85, 1.99, 2.22], [5.67, 8.02, 6.15], [2.6, 9.52, 11.09], [10.07, 7.84, 8.67], [9.5, 8.77, 2.59], [4.16, 9.79, 1.76], [0.7, 0.54, 0.03], [10.31, 0.8, 9.27], [10.31, 5.77, 6.19], [3.89, 1.15, 1.24], [10.95, 6.63, 1.79], [6.44, 1.56, 2.92], [4.8, 2.17, 7.76]], "P": [[2.07, 0.82, 7.4], [3.26, 8.75, 0.87], [10.43, 4.22, 6.11], [5.38, 3.66, 5.16], [7.83, 1.34, 3.29], [5.7, 1.04, 7.46]], "Si": [[9.41, 6.93, 9.85], [7.55, 8.84, 0.18], [4.4, 4.85, 2.87], [6.76, 5.58, 9.41], [10.36, 0.44, 7.69], [0.71, 0.53, 1.67], [3.54, 11.24, 2.23], [10.97, 1.51, 10.57], [5.59, 6.95, 0.76], [9.27, 10.27, 2.09], [1.61, 3.85, 10.5], [11.0, 5.49, 0.68], [6.78, 7.31, 7.05], [10.41, 7.51, 3.06], [1.6, 3.93, 7.61], [3.94, 2.71, 0.84], [9.3, 8.72, 7.54], [3.4, 5.56, 5.57], [9.12, 3.03, 1.14], [9.23, 6.78, 5.48], [4.12, 8.38, 6.49], [6.68, 3.03, 10.78], [4.02, 11.26, 5.31], [8.16, 2.26, 6.22]]}}, "density": {"method": "The volume that VASP's r²SCAN+rVV10 gave after the learned potential's quench.", "known_error": "It was 4% from the measured density (root mean square) in 45 oxide glasses and dense films.", "g_per_cm3": 2.41}, "thermal_conductivity": {"method": "Calculated by the harmonic theory of Allen and Feldman, in r²SCAN+rVV10 without spin, by our plane-wave PAW DFT code. That relaxed the cell's atoms again at its volume, to 0.003 eV/Å, and found its force constants by perturbation theory, at 500 eV and Γ. They were interpolated to 4×4×4 wavevectors, with the long-ranged forces of the Born charges. A mode's diffusivity sums its couplings to the others by the heat flux, and we gave that sum's delta function a Gaussian's standard deviation of 1.4 meV, which is four spacings of the lower half of the modes. The modes have Bose–Einstein statistics, and the structure is frozen at every temperature. Anharmonicity, the long free paths of sound waves, any electrons' heat and a film's interfaces are left out.", "known_error": "It usually reads low, and it failed its check on films. For about 55 bulk oxide glasses at room temperature, it gave a median 0.8 of the measured value, and 0.65 to 1.1 for eight in ten. About a quarter of those were measured as diffusivities, which we multiplied by our own heat capacities. For 19 oxide and nitride films the median was 0.8 too, but that range was 0.5 to 1.6, and it predicted the changes between one laboratory's films no better than assuming none. In–Zn and In–Ga–Zn oxides read 0.45 to 0.75, and no oxide of Hf or Zr could be checked. Other temperatures are nearly unchecked, and the cold values can be much lower still, as Si₃N₄'s was at 100 K.", "at_300_k_w_per_m_k": 0.868, "along_x_y_and_z_at_300_k_w_per_m_k": [0.827, 0.946, 0.83], "by_temperature_w_per_m_k": {"100 K": 0.449, "150 K": 0.612, "200 K": 0.724, "250 K": 0.806, "300 K": 0.868, "400 K": 0.954, "500 K": 1.01, "600 K": 1.05}}, "dielectric_response": {"method": "Perturbation theory in r²SCAN+rVV10 by our DFT code, on a shifted 2×2×2 mesh, with the ions' part from the harmonic modes at Γ. One soft mode can dominate that part in a cell.", "known_error": "These weren't themselves checked against measurements. In 356 oxide cells both constants were a median 2% above those of a method in VASP, whose static constant erred by about 25% against measured oxides. That one was 1.6 to 1.8 times too high for five of nine films with much La or Zr, and only 0.4 to 0.6 of the four highest measured constants, those of Nb₂O₅, SrTa₂O₆, LaLuO₃ and a bismuth borate.", "electronic_dielectric_constant": 2.28, "static_dielectric_constant": 5.61, "mean_born_charges_e": {"Ca": 2.36, "O": -1.63, "P": 3.42, "Si": 3.29}}, "run_times": ["r²SCAN+rVV10 relaxation, perturbation theory with a field and Allen–Feldman sums in our DFT code (101 atoms): 464 s on 16 vCPUs (AMD EPYC)."]}